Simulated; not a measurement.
{"formula": "Ca2MgZn3", "space_group": "P6_3/mmc", "property": "electric field gradients and quadrupole couplings", "method": {"name": "r²SCAN", "program": "dft", "known_error": "In our tests on 74 crystals, 83 quadrupole couplings of various elements lay typically 10% from the measured ones, and within 25% four times in five, though small ones can be far off."}, "notes": ["The gradients are for atoms at rest. Vzz is the tensor's principal value of largest size. A coupling is the size of eQVzz/h, for the isotope's tabulated quadrupole moment Q (Stone, IAEA, INDC(NDS)-0833, 2021)."], "caution": "Some of these results are doubtful; see the notes after them.", "structure": {"cell": {"a": 5.718, "c": 9.129}, "sites": [["Ca", "4f", "1/3", "2/3", 0.0647], ["Mg", "2a", 0, 0, 0], ["Zn", "6h", 0.8258, 0.6516, 0.25]], "relaxed_in": "r²SCAN", "starting_structure": "a calculated one from the Alexandria database"}, "values": {"sites": {"Ca": {"Vzz_1e21_V_per_m2": 0.87, "asymmetry": 0.0, "isotope": "43Ca", "quadrupole_coupling_size_MHz": 0.855, "highest_NQR_line_MHz": 0.183}, "Mg": {"Vzz_1e21_V_per_m2": -0.14, "asymmetry": 0.0, "isotope": "25Mg", "quadrupole_coupling_size_MHz": 0.692, "highest_NQR_line_MHz": 0.208}, "Zn": {"Vzz_1e21_V_per_m2": 1.18, "asymmetry": 0.25, "Vzz_axis": "at right angles to c", "isotope": "67Zn", "quadrupole_coupling_size_MHz": 3.47, "highest_NQR_line_MHz": 1.03}}}, "ground_state": {"method": "r²SCAN", "program": "dft", "energy_above_hull_meV_per_atom": 44, "magnetic_order": "none"}, "notes_on_the_results": {"notes": ["At Zn, a coarser mesh of k-points changes the gradient by 19%.", "At Ca and Mg, a coarser mesh of k-points may change the gradient by up to a quarter, or by 0.04 × 10²¹ V/m² where it is small."]}, "run_times": {"this_property": ["r²SCAN single point with electric field gradients (12 atoms, 847 k-points): 8 s on 16 vCPUs (AMD EPYC).", "r²SCAN single point with electric field gradients (12 atoms, 486 k-points): 19 s on 4 vCPUs (AMD EPYC).", "Together these used 3.4 vCPU-minutes."]}}